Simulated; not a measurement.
{"material": "amorphous Hf₄₇Zr₃₀Al₂₃ oxynitride with 31% N", "family": "amorphous high-κ oxides", "design": {"base": "Hf", "second": "Al", "second_percent": 23, "third": "Zr", "third_percent": 30, "fourth": null, "fourth_percent": 0, "nitrogen": 31}, "nominal_atomic_percent": {"Al": 8.74, "Hf": 17.86, "N": 19.22, "O": 42.78, "Zr": 11.4}, "method": "One cell of this glass, which learned potentials quenched from the melt and DFT then relaxed. One cell's values scatter about the glass's. Springs kept the hot anions from pairing. So fast a quench leaves more disorder than a real glass has, and the composition may really crystallise or unmix. VASP then calculated the cells in r²SCAN+rVV10 at one k-point, without spin. A cell counts as relaxed if no force is over 0.15 eV/Å. A learned potential proposes how the ions follow a strain or a field, and directions in which it slides are pinned. That can leave one cell's modulus a fifth too high. The moduli are Voigt's averages, an upper bound. Neighbours are counted within 1.32 times the cation's usual distance to its three nearest anions, and their means are over the cations. The mean bond length averages each kind of bond's median. The formation energy is from the elements' crystals and molecules, whose runs had their own cutoff and k-meshes, with no correction. The electrons' responses are plain r²SCAN's. The spectrum is of independent electrons on a finer mesh, with the empty bands raised by HSE06's shift. Tauc's line is fitted where α is 30,000 to 200,000 per cm, and no gap is given where it ends well below the cells' lowest transitions. The index is at 633 nm, from ε∞ in a finite field, with that spectrum's dispersion.", "check_against_measurements": {"summary": "Against measurements on dense films and bulk glasses of oxides and oxynitrides, this method's mean error, and its root-mean-square error in a change, were: density 1% low and 5% (45 cases); Young's modulus 18% low and 21% (29 cases); index 1% high and 3% (34 cases); dielectric constant κ 3% low and 37% (76 cases); Tauc gap 13% low and 23% (31 cases, and 1 with no value). Over amorphous materials of all sorts, they were 1% high and 2% for 50 bond lengths, and 1% high and 13% for 53 coordination numbers. No formation energy or thermal conductivity was compared.", "properties": {"density": {"bar": "met", "least_change_taken_as_resolved": "12%"}, "Young's modulus": {"bar": "missed, with an error in a change of 21% (23% among films), against a bar of 11% and 64% for predicting no change", "least_change_taken_as_resolved": "26%"}, "refractive index": {"bar": "missed, with an error in a change of 4.1% among films, against a bar of 3.5% and 19% for predicting no change", "least_change_taken_as_resolved": "7%"}, "dielectric constant κ": {"bar": "missed, with an error in a change of 37% (45% among films), against a bar of 15% and 90% for predicting no change", "least_change_taken_as_resolved": "57%"}, "Tauc gap": {"bar": "missed, with an error in a change of 23%, against a bar of 9% and 39% for predicting no change", "least_change_taken_as_resolved": "26%"}, "mean bond length": {"bar": "missed, with an error in a change of 2.7% among films, against a bar of 2% and 22% for predicting no change", "least_change_taken_as_resolved": "4%"}, "mean coordination number": {"bar": "missed, with an error in a change of 13% (15% among films), against a bar of 10% and 69% for predicting no change", "least_change_taken_as_resolved": "17%"}}}, "known_limit": "In the comparison with measurements, five of nine films with much La or Zr had a calculated κ of 1.6 to 1.8 times the measured one, though two of LaLuO₃ had a third too little. So a rise in κ that comes from adding either may not be real.", "atoms_in_the_cell": {"Al": 9, "Hf": 18, "N": 19, "O": 43, "Zr": 11}, "density_g_per_cm3": 7.527, "youngs_modulus_gpa": 168.887, "mean_coordination": 5.842, "mean_bond_length_angstrom": 2.093, "formation_energy_ev_per_atom": -2.952, "bulk_modulus_gpa": 159.687, "shear_modulus_gpa": 63.792, "failures": [], "structure_from_the_learned_potential": {"cubic_cell_side_angstrom": 10.658, "positions_angstrom": {"Al": [[3.484, 3.75, 5.184], [3.607, 6.629, 10.221], [0.926, 6.058, 9.259], [0.72, 8.808, 9.292], [3.24, 10.645, 9.907], [7.766, 7.755, 2.666], [3.965, 0.87, 1.775], [1.488, 3.562, 0.058], [0.803, 1.936, 8.66]], "Hf": [[1.819, 10.551, 3.827], [6.082, 2.0, 4.403], [4.822, 9.098, 4.763], [7.143, 0.242, 1.481], [6.055, 1.54, 9.267], [4.998, 8.331, 1.624], [3.187, 1.048, 6.692], [10.248, 7.386, 4.619], [1.908, 8.386, 1.346], [0.063, 10.005, 6.783], [7.132, 3.458, 1.754], [6.914, 5.804, 10.377], [3.481, 4.171, 8.461], [6.448, 4.146, 7.445], [0.694, 2.923, 3.466], [2.763, 7.312, 6.914], [7.409, 9.664, 6.706], [9.119, 3.427, 9.701]], "N": [[1.967, 5.63, 7.768], [8.953, 0.346, 6.112], [1.181, 0.904, 7.18], [8.389, 4.537, 0.642], [10.634, 0.986, 2.864], [7.639, 2.627, 8.46], [10.172, 3.013, 5.164], [0.864, 7.136, 2.64], [3.205, 10.098, 5.412], [8.859, 6.558, 3.446], [6.01, 7.58, 3.295], [3.066, 4.83, 10.39], [7.404, 7.999, 8.555], [10.356, 3.342, 7.939], [2.257, 10.568, 1.794], [5.743, 4.654, 0.96], [6.971, 1.913, 0.418], [8.121, 7.276, 0.847], [0.008, 2.163, 10.397]], "O": [[8.885, 10.545, 0.56], [4.064, 10.628, 8.327], [7.662, 1.535, 3.077], [4.112, 7.118, 5.236], [10.17, 7.153, 8.962], [2.173, 1.73, 4.307], [2.29, 2.676, 9.277], [0.143, 9.525, 4.663], [6.474, 9.449, 0.179], [8.037, 5.16, 8.687], [7.099, 2.781, 5.9], [6.356, 10.614, 5.072], [4.894, 2.66, 8.04], [2.573, 3.242, 6.692], [1.903, 4.493, 4.518], [1.402, 8.612, 7.607], [4.27, 1.173, 0.053], [0.103, 8.9, 0.412], [2.079, 3.12, 1.685], [0.276, 4.904, 10.408], [8.867, 8.291, 6.057], [1.853, 7.391, 10.097], [4.091, 4.954, 3.573], [4.754, 2.31, 2.534], [4.37, 2.164, 5.312], [3.452, 6.82, 1.487], [5.213, 10.32, 2.397], [1.518, 10.475, 9.742], [1.561, 7.172, 5.23], [6.567, 4.01, 3.711], [3.755, 9.117, 0.04], [10.116, 5.98, 6.138], [9.873, 9.68, 8.603], [6.754, 10.548, 8.381], [5.383, 5.093, 8.842], [5.355, 7.193, 10.552], [5.601, 8.732, 6.645], [3.974, 7.426, 8.523], [3.313, 8.575, 3.128], [4.799, 4.666, 6.072], [7.161, 5.751, 6.238], [8.199, 9.486, 2.965], [10.273, 4.212, 2.485]], "Zr": [[5.929, 5.743, 4.582], [3.958, 4.158, 1.638], [0.682, 4.308, 6.365], [8.594, 8.765, 10.168], [9.796, 5.895, 1.694], [8.966, 2.324, 6.648], [2.648, 6.542, 3.668], [0.232, 0.451, 0.815], [8.661, 6.693, 7.473], [9.137, 0.281, 3.994], [5.47, 8.762, 8.923]]}}, "structure_relaxed_by_dft": {"cubic_cell_side_angstrom": 10.61, "positions_angstrom": {"Al": [[3.323, 3.544, 5.002], [3.582, 6.562, 10.197], [0.883, 6.063, 9.215], [0.76, 8.8, 9.274], [3.235, 0.018, 9.942], [7.732, 7.728, 2.653], [3.98, 0.82, 1.828], [1.537, 3.59, 0.023], [0.831, 1.845, 8.656]], "Hf": [[1.804, 0.128, 3.848], [6.049, 1.986, 4.35], [4.795, 9.081, 4.71], [7.128, 0.26, 1.482], [6.08, 1.528, 9.263], [4.976, 8.261, 1.635], [3.259, 1.071, 6.78], [10.21, 7.352, 4.567], [1.902, 8.336, 1.387], [0.12, 9.919, 6.731], [7.422, 3.519, 1.846], [6.86, 5.772, 10.247], [3.49, 4.136, 8.346], [6.413, 4.09, 7.334], [0.539, 3.061, 3.368], [2.773, 7.249, 6.867], [7.357, 9.598, 6.667], [9.051, 3.359, 9.63]], "N": [[1.931, 5.592, 7.739], [8.93, 0.296, 6.092], [1.213, 0.869, 7.124], [8.375, 4.64, 0.45], [10.598, 1.055, 2.9], [7.583, 2.588, 8.387], [10.103, 3.0, 5.154], [0.847, 7.03, 2.617], [3.207, 10.171, 5.352], [8.813, 6.507, 3.411], [5.983, 7.549, 3.307], [3.144, 4.745, 10.311], [7.339, 7.93, 8.497], [10.33, 3.262, 7.923], [2.258, 10.587, 1.839], [5.865, 4.711, 1.107], [7.086, 1.996, 0.447], [8.122, 7.268, 0.839], [0.045, 2.162, 10.38]], "O": [[8.848, 10.508, 0.543], [4.083, 10.536, 8.382], [7.667, 1.537, 3.07], [4.097, 7.066, 5.188], [10.085, 7.14, 8.929], [2.235, 2.027, 4.175], [2.318, 2.631, 9.21], [0.183, 9.512, 4.613], [6.41, 9.446, 0.177], [8.007, 5.079, 8.527], [7.092, 2.735, 5.854], [6.366, 10.532, 5.024], [4.855, 2.559, 7.989], [2.526, 3.182, 6.625], [1.755, 4.558, 4.486], [1.458, 8.564, 7.611], [4.297, 1.197, 0.122], [0.139, 8.899, 0.425], [1.926, 3.377, 1.738], [0.318, 4.901, 10.387], [8.819, 8.249, 5.99], [1.843, 7.35, 10.075], [3.997, 4.815, 3.557], [4.709, 2.262, 2.578], [4.393, 2.087, 5.348], [3.43, 6.74, 1.486], [5.216, 10.247, 2.446], [1.518, 10.503, 9.7], [1.555, 7.182, 5.216], [6.531, 3.967, 3.716], [3.69, 9.086, 0.115], [10.054, 5.94, 6.08], [9.87, 9.653, 8.562], [6.772, 10.49, 8.362], [5.393, 5.003, 8.801], [5.318, 7.165, 10.509], [5.494, 8.734, 6.635], [3.948, 7.334, 8.507], [3.305, 8.504, 3.092], [4.684, 4.579, 6.055], [7.073, 5.732, 6.166], [8.168, 9.453, 2.918], [9.596, 3.984, 2.499]], "Zr": [[5.83, 5.695, 4.555], [4.064, 4.08, 1.586], [0.671, 4.27, 6.363], [8.56, 8.741, 10.079], [9.679, 5.865, 1.628], [8.946, 2.264, 6.625], [2.621, 6.454, 3.654], [0.234, 0.477, 0.85], [8.605, 6.635, 7.391], [9.096, 0.263, 4.003], [5.409, 8.716, 8.891]]}}, "run_times": ["melt and quench on the learned potential PET-MAD-S 1.6 (with VASP's single points, to correct its pressure), 6 runs (100 atoms): 4,649 to 12,158 s each on 4 vCPUs (AMD EPYC, Intel Xeon).", "r²SCAN+rVV10 relaxation in VASP, 6 runs (100 atoms): 342 to 901 s each on 16 vCPUs (AMD EPYC).", "r²SCAN response to a field in VASP, 4 runs (100 atoms): 1,955 to 2,438 s each on 16 vCPUs (AMD EPYC).", "r²SCAN+rVV10 force constants in VASP, 4 runs (100 atoms): 433 to 1,125 s each on 16 vCPUs (AMD EPYC, Intel Xeon).", "r²SCAN+rVV10 elastic constants in VASP, 6 runs (100 atoms): 772 to 4,415 s each on 16 vCPUs (AMD EPYC).", "HSE06 levels in VASP, 4 runs (100 atoms): 177 to 411 s each on 16 vCPUs (AMD EPYC, Intel Xeon).", "r²SCAN optical spectrum in VASP, 4 runs (100 atoms): 512 to 1,227 s each on 16 vCPUs (AMD EPYC, Intel Xeon)."]}